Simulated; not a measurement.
{"material": "amorphous SiO₂/largely crystalline HfO₂ with an oxide layer of 50% Al and 50% Dy, at 3.6×10¹⁴ cations/cm²", "family": "thinner and thicker dipole layers between amorphous silica and largely crystalline hafnia", "design": {"dopant": "Al", "codopant": "Dy", "share": 50, "cations": 4}, "added_cations_1e14_per_cm2": {"Al": 1.81, "Dy": 1.81}, "method": "Learned potentials made this structure. NEP89 quenched the two films, and PET-MAD relaxed them, and then, with every mass set to 25 u, melted the middle of the stack at 5000 K, held it at 3200 K for 4.5 ps, cooled it to 1400 K in 9 ps and then to 100 K, and relaxed it. r²SCAN in our DFT code at 500 eV (PAW, Γ point, dipole correction) then relaxed it for up to 12 steps, towards 0.12 eV/Å. Atoms tagged 0 stayed where the potentials put them, and those tagged 2 moved as one body. The undoped stacks' and crystalline oxides' values were calculated beforehand in our DFT code, with the same PAW files. A threshold shift is the vacuum step of a blank, which is the same stack with a layer of HfO₂, less this stack's. The learned potential is poor for open 4f shells, so it melted Y in place of Dy, and only the DFT relaxation tells the two apart. There Dy is trivalent, with its 4f electrons held in the core, so their levels are left out of the gap. The blank's layer has as many cations as this one. What HSE06 adds to the blank is taken from a blank with eight. No cell was tested for whether bonds still join the silica to the hafnia.", "check_against_measurements": "At this dose the method failed its check. With La, Al and Y, mean shifts from the blank were 0.165 V off, where predicting no shift gives 0.166, though the three came out in the measured order. From the stack with no layer, which wasn't the check's zero, they were 0.05 V off. The measured values were interpolated or scaled from other doses, and the other elements and quantities are unchecked at this one. Measured with Al alone, in other stacks: +40 mV for each 10¹⁴/cm² (Suarez-Segovia et al., IEEE Electron Device Letters), and +0.12 V for 0.56 nm of its oxide (Zheng et al., IEEE Transactions on Electron Devices, 2022). Measured with Dy alone, in other stacks: about −0.25 V from a 1 nm cap, of which an unknown share reached the interface (Van Elshocht et al., Journal of Vacuum Science and Technology B 27, 209, 2009).", "limits": "There is no silicon channel, gate metal or fixed charge, and the layer was put at the interface by hand. The potentials have no explicit long-range electrostatics. PET-MAD's energies favour large dipoles more than r²SCAN's do, so it probably exaggerates differences between layers. The slab's free faces can set its gap. The melt's height is fixed by an assumed volume for each oxide, which the added thickness mostly repeats.", "note": "This is one small glass. Its step scatters from glass to glass by 0.6 to 1.2 V, depending on the layer, so only the mean of many is a prediction. A state's shares are as our DFT code divides it among the atoms, and another division would give other shares.", "caution": "Some of these results are doubtful; see the notes after them.", "zero_of_the_shifts": "The blank only adds HfO₂ to HfO₂, which should shift nothing, yet its vacuum step lies 0.21 ± 0.05 V from that of the stack with no layer, for an unknown cause. So the zero of these shifts is unsure by about that much, and those from the blank were mostly more negative than the measured ones. This layer's mean shift is negative from the blank and positive from the stack with no layer, so the calculation doesn't show which way it moves a threshold.", "threshold_shift_of_all_cells_V": {"mean": -0.112, "standard_error": 0.088, "cells": 124, "mean_from_the_stack_with_no_layer": 0.103}, "r2SCAN": {"vacuum_step_hafnia_less_silica_eV": -0.683, "slab_gap_eV": 4.515, "highest_filled_state_shares": {"O": 0.95, "Si": 0.0, "Hf": 0.05, "Dy": 0.0, "Al": 0.0}, "lowest_empty_state_shares": {"O": 0.39, "Si": 0.0, "Hf": 0.61, "Dy": 0.0, "Al": 0.0}, "threshold_shift_V": -1.104, "largest_force_left_eV_per_angstrom": 0.115, "dopants": {"Al": {"effective_coordination_number": 5.13, "oxygen_bond_angstrom": 1.915, "share_of_its_oxygens_on_Si": 0.0, "share_of_its_oxygens_on_Hf": 1.0}, "Dy": {"effective_coordination_number": 4.92, "oxygen_bond_angstrom": 2.223, "share_of_its_oxygens_on_Si": 0.3, "share_of_its_oxygens_on_Hf": 0.9}}, "Si_O_Si_bridges": 42, "oxygens_on_one_Si": 12, "O_O_bonds": 0}, "structure_from_the_learned_potentials": {"cell_angstrom": [10.5, 10.5, 28.0], "elements": "O O O O O Si Si O Si Si Si Si O O O O O O Si O O O Si O Si Si O Si Si O O O O O O Si O O O O Si O O O O Si Si Si O O O Si Si Si O O O O O O O Si O O O Si O O Si Si O O Hf O O O Hf Hf O O O O Hf O O Hf O O Hf O Hf O O O Hf O O O O O Hf Hf O O O O O O O Hf O O O O O O O Hf Hf Hf Hf O O O O O Hf O O Hf Hf O O Hf Hf O O Hf Hf O Hf Hf O O O O Dy Al O Dy O O O Al", "tags": "0001110111010010110000111011001110100011000101001010110000100111100011111221121121211121112222111222211222222112111211222111222222121121121112211111111111", "positions_angstrom": [[0.65, 7.372, 8.792], [7.923, 1.244, 9.021], [8.606, 9.774, 6.008], [7.408, 5.532, 15.196], [2.592, 0.831, 11.214], [7.64, 6.978, 10.155], [7.054, 9.508, 6.451], [6.234, 7.543, 10.787], [7.958, 2.841, 9.392], [5.952, 5.986, 11.382], [3.577, 5.791, 7.383], [2.499, 6.409, 13.242], [9.646, 9.429, 8.316], [1.666, 3.479, 5.456], [9.006, 7.865, 10.393], [0.365, 2.667, 7.554], [0.242, 3.505, 12.413], [2.054, 4.926, 13.76], [6.63, 6.561, 7.186], [2.725, 1.775, 7.078], [2.504, 6.864, 6.784], [7.392, 6.573, 8.631], [2.946, 2.346, 11.79], [0.015, 1.057, 11.261], [7.536, 1.617, 13.725], [6.426, 0.661, 8.758], [5.624, 0.643, 10.163], [9.767, 2.37, 11.875], [10.016, 9.482, 6.748], [9.395, 3.806, 5.683], [9.023, 3.027, 10.591], [7.537, 5.583, 11.014], [2.847, 6.159, 11.618], [0.58, 0.2, 6.565], [6.869, 1.741, 12.262], [1.262, 1.297, 7.567], [8.175, 3.65, 7.996], [7.003, 2.709, 5.757], [6.482, 3.087, 10.052], [4.881, 5.174, 10.481], [0.353, 3.848, 6.407], [1.536, 0.612, 8.996], [5.041, 6.431, 7.475], [4.538, 2.451, 11.836], [3.737, 4.37, 6.637], [3.766, 3.92, 16.46], [5.783, 1.675, 6.066], [3.136, 2.977, 6.072], [0.785, 10.03, 14.761], [4.432, 2.27, 5.339], [0.858, 6.965, 16.652], [7.929, 3.869, 6.41], [3.253, 5.108, 10.426], [1.238, 0.338, 10.522], [6.676, 9.743, 8.024], [6.801, 7.912, 6.281], [5.627, 1.62, 7.701], [6.175, 0.134, 5.624], [3.594, 6.896, 14.412], [0.434, 5.36, 7.024], [0.163, 8.031, 6.331], [10.236, 8.485, 9.501], [0.672, 9.271, 10.629], [5.631, 5.954, 12.917], [0.545, 3.059, 15.109], [0.928, 6.899, 7.237], [2.892, 5.455, 8.814], [7.207, 5.324, 6.299], [5.849, 1.988, 11.081], [0.636, 4.139, 13.867], [2.601, 3.63, 10.795], [3.145, 2.555, 15.988], [2.13, 1.225, 14.956], [1.455, 0.227, 20.648], [10.199, 8.332, 22.658], [7.067, 4.557, 18.102], [5.637, 6.236, 14.851], [3.202, 1.643, 21.131], [6.202, 8.213, 15.464], [1.166, 3.72, 18.294], [6.704, 0.274, 22.603], [9.464, 8.067, 14.858], [10.2, 6.892, 21.135], [6.95, 9.582, 18.035], [7.254, 2.786, 14.782], [6.654, 3.082, 16.649], [4.951, 8.007, 20.844], [10.104, 6.464, 19.088], [1.384, 0.284, 18.504], [3.71, 0.008, 14.695], [4.952, 9.48, 22.233], [8.462, 5.478, 20.649], [3.201, 0.274, 22.604], [8.448, 8.004, 20.847], [9.183, 6.143, 15.611], [3.22, 1.066, 18.925], [4.544, 9.377, 17.212], [6.698, 8.332, 22.661], [4.951, 2.758, 20.841], [6.703, 5.523, 22.603], [4.952, 4.229, 22.232], [10.364, 2.885, 17.089], [1.04, 1.204, 16.787], [10.204, 5.523, 22.608], [3.202, 5.525, 22.606], [3.202, 8.334, 22.659], [8.463, 0.226, 20.649], [1.454, 5.477, 20.649], [10.204, 0.272, 22.606], [0.129, 8.83, 16.366], [10.214, 1.518, 19.013], [8.452, 2.755, 20.846], [3.177, 6.545, 18.932], [9.862, 9.707, 17.946], [8.326, 7.173, 17.229], [1.451, 8.005, 20.848], [8.446, 2.026, 17.136], [1.311, 5.633, 18.388], [3.2, 6.894, 21.133], [6.699, 6.894, 21.135], [1.452, 9.479, 22.234], [2.319, 2.249, 13.256], [6.664, 1.512, 19.067], [1.887, 9.204, 17.414], [4.956, 0.231, 20.648], [10.204, 3.082, 22.656], [8.452, 9.478, 22.233], [6.7, 3.084, 22.657], [1.454, 2.755, 20.844], [1.454, 4.228, 22.233], [8.386, 0.481, 18.515], [3.204, 3.083, 22.658], [6.72, 6.837, 19.062], [5.21, 5.428, 18.594], [6.701, 1.645, 21.133], [9.529, 4.789, 17.149], [5.653, 1.269, 16.679], [8.455, 4.229, 22.233], [5.076, 0.343, 18.45], [5.06, 4.338, 15.52], [5.47, 10.118, 15.418], [10.203, 1.642, 21.132], [4.953, 5.479, 20.647], [4.698, 3.614, 17.823], [1.369, 7.549, 13.189], [2.854, 5.208, 16.783], [10.409, 8.944, 13.135], [6.704, 7.903, 17.368], [7.074, 0.204, 14.344], [3.194, 7.553, 16.676], [9.096, 1.664, 13.193], [10.04, 5.27, 14.107], [5.256, 6.684, 17.033], [8.431, 5.834, 18.532]]}, "structure_after_r2SCAN": {"cell_angstrom": [10.5, 10.5, 28.0], "elements": "O O O O O Si Si O Si Si Si Si O O O O O O Si O O O Si O Si Si O Si Si O O O O O O Si O O O O Si O O O O Si Si Si O O O Si Si Si O O O O O O O Si O O O Si O O Si Si O O Hf O O O Hf Hf O O O O Hf O O Hf O O Hf O Hf O O O Hf O O O O O Hf Hf O O O O O O O Hf O O O O O O O Hf Hf Hf Hf O O O O O Hf O O Hf Hf O O Hf Hf O O Hf Hf O Hf Hf O O O O Dy Al O Dy O O O Al", "tags": "0001110111010010110000111011001110100011000101001010110000100111100011111221121121211121112222111222211222222112111211222111222222121121121112211111111111", "positions_angstrom": [[0.65, 7.372, 8.792], [7.923, 1.244, 9.021], [8.606, 9.774, 6.008], [7.139, 5.654, 15.31], [2.623, 0.904, 11.191], [7.663, 7.024, 10.138], [7.054, 9.508, 6.451], [6.261, 7.644, 10.716], [7.946, 2.844, 9.384], [5.946, 6.118, 11.357], [3.577, 5.791, 7.383], [2.358, 6.648, 13.127], [9.646, 9.429, 8.316], [1.666, 3.479, 5.456], [9.026, 7.894, 10.376], [0.365, 2.667, 7.554], [0.174, 3.757, 12.316], [1.847, 5.224, 13.726], [6.63, 6.561, 7.186], [2.725, 1.775, 7.078], [2.504, 6.864, 6.784], [7.392, 6.573, 8.631], [2.969, 2.417, 11.783], [0.071, 1.164, 11.334], [7.511, 1.808, 13.678], [6.426, 0.661, 8.758], [5.582, 0.65, 10.132], [9.79, 2.522, 11.849], [10.016, 9.482, 6.748], [9.395, 3.806, 5.683], [9.059, 3.066, 10.514], [7.522, 5.659, 11.034], [2.791, 6.273, 11.553], [0.58, 0.2, 6.565], [6.892, 1.561, 12.195], [1.262, 1.297, 7.567], [8.175, 3.65, 7.996], [7.003, 2.709, 5.757], [6.486, 3.086, 10.078], [4.877, 5.264, 10.499], [0.353, 3.848, 6.407], [1.536, 0.612, 8.996], [5.041, 6.431, 7.475], [4.568, 2.468, 11.887], [3.737, 4.37, 6.637], [3.524, 4.288, 16.339], [5.783, 1.675, 6.066], [3.136, 2.977, 6.072], [0.648, 10.245, 14.718], [4.432, 2.27, 5.339], [0.634, 7.294, 16.503], [7.929, 3.869, 6.41], [3.252, 5.182, 10.424], [1.251, 0.411, 10.537], [6.676, 9.743, 8.024], [6.801, 7.912, 6.281], [5.627, 1.62, 7.701], [6.175, 0.134, 5.624], [3.452, 7.181, 14.265], [0.434, 5.36, 7.024], [0.163, 8.031, 6.331], [10.261, 8.51, 9.504], [0.642, 9.361, 10.619], [5.625, 6.204, 12.884], [0.312, 3.423, 15.01], [0.928, 6.899, 7.237], [2.892, 5.455, 8.814], [7.207, 5.324, 6.299], [5.843, 1.962, 11.083], [0.415, 4.467, 13.766], [2.653, 3.688, 10.782], [2.893, 2.916, 15.898], [2.015, 1.459, 14.91], [1.176, 0.695, 20.476], [9.92, 8.8, 22.486], [6.835, 5.014, 17.977], [5.425, 6.582, 14.772], [2.924, 2.112, 20.96], [6.035, 8.53, 15.316], [0.988, 4.119, 18.147], [6.425, 0.742, 22.431], [9.269, 8.326, 14.697], [9.922, 7.36, 20.963], [6.765, 10.057, 17.617], [7.037, 3.098, 14.487], [6.481, 3.631, 16.352], [4.672, 8.475, 20.672], [9.851, 6.923, 18.924], [1.08, 0.651, 18.367], [3.629, 0.318, 14.666], [4.673, 9.948, 22.061], [8.184, 5.946, 20.477], [2.923, 0.743, 22.432], [8.17, 8.472, 20.675], [8.946, 6.419, 15.479], [2.913, 1.525, 18.754], [4.323, 9.803, 17.138], [6.419, 8.801, 22.489], [4.672, 3.226, 20.669], [6.424, 5.991, 22.432], [4.673, 4.698, 22.06], [10.171, 3.264, 16.974], [0.812, 1.568, 16.651], [9.926, 5.992, 22.436], [2.923, 5.993, 22.434], [2.924, 8.802, 22.487], [8.184, 0.695, 20.477], [1.175, 5.945, 20.477], [9.925, 0.74, 22.434], [-0.18, 9.113, 16.31], [9.94, 1.978, 18.828], [8.173, 3.224, 20.674], [2.908, 7.021, 18.76], [9.623, 10.142, 17.848], [8.151, 7.592, 17.047], [1.172, 8.473, 20.676], [8.202, 2.502, 16.945], [1.066, 6.03, 18.248], [2.921, 7.363, 20.962], [6.42, 7.362, 20.963], [1.173, 9.948, 22.062], [2.219, 2.401, 13.183], [6.404, 1.916, 18.92], [1.603, 9.561, 17.31], [4.678, 0.699, 20.476], [9.925, 3.551, 22.484], [8.173, 9.947, 22.062], [6.421, 3.552, 22.485], [1.176, 3.223, 20.672], [1.175, 4.697, 22.061], [8.108, 0.951, 18.306], [2.925, 3.551, 22.486], [6.478, 7.318, 18.875], [4.955, 5.838, 18.434], [6.422, 2.114, 20.961], [9.354, 5.189, 17.05], [5.438, 1.761, 16.5], [8.176, 4.697, 22.061], [4.754, 0.901, 18.258], [4.772, 4.682, 15.332], [5.42, 10.491, 15.412], [9.924, 2.11, 20.96], [4.674, 5.948, 20.475], [4.503, 4.021, 17.674], [1.243, 7.787, 12.994], [2.665, 5.608, 16.684], [10.294, 9.212, 13.063], [6.506, 8.301, 17.209], [7.165, 0.478, 14.505], [2.957, 7.981, 16.554], [9.078, 1.905, 13.178], [9.766, 5.57, 13.926], [5.015, 7.085, 16.884], [8.185, 6.272, 18.416]]}, "notes_on_the_results": {"known_limit": "Where our DFT code holds a lanthanide's 4f shell in the core, it uses pslibrary's PAW files with an added f projector. That projector was set by agreement with VASP, so a repeat in VASP isn't wholly independent. "}, "run_times": ["melt and quench of 2 cells with the learned potential PET-MAD, 64 runs (154 atoms): 1,965 to 4,939 s each on 4 vCPUs (AMD EPYC, Intel Xeon).", "r²SCAN relaxation in our DFT code, 126 runs (154 atoms): 100 to 594 s each on 16 vCPUs (AMD EPYC, Intel Xeon).", "HSE06 single point in our DFT code, 4 runs (154 atoms): 413 to 609 s each on 16 vCPUs (AMD EPYC)."]}